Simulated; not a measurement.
{"formula": "Ca(AsF6)2", "space_group": "P-4m2", "property": "orbital make-up of the electronic states", "method": {"name": "r²SCAN+rVV10, with Löwdin's projections of the states", "program": "our DFT code", "known_error": "In our tests on 61 crystals, our DFT code and VASP agreed within 0.05 eV on a centre and 1 point on a share nine times in ten, but another choice of orbitals often changes a share by 10 to 60% of itself, and typically moves a centre by 0.1 eV, or by 0.3 for an early metal's d and 0.7 for a metal's p."}, "notes": ["Our DFT code projects the states on free atoms' orbitals, made orthogonal by Löwdin's method, and our own script averages over energy, so counts and shares are approximate.", "A shell's centre is the mean energy of the middle 80% of its filled states, over all its element's atoms, and its marks are the means around their 10% and 90% points. Its count includes its share of the bonds, so a formally empty shell has one too.", "What a shell has below the lowest energy that is counted, as in the 2s bands of N, O and F, is left out, so its count can be short.", "Energies are from the valence-band top, and states are counted down to −12 eV, or −17 for As 4s. A shell may have gaps between its marks, so its centre is a mean and needn't be a level. Weight in a distant band can pull a mark far out, and the centre too.", "The shares of the highest filled and the lowest empty state are means over any states that are degenerate with them. Those within 0.3 eV can differ, since a flatter band nearby can outweigh that state.", "The rest of the states lies in shells that aren't named, such as most elements' outer s, or in no orbital, as between the atoms. Most metals' empty p shells aren't projected on, so their neighbours' counts and shares take in part of that weight.", "The empty d shell of Ca is projected on for the shares, and not for the counts.", "The d shell of Ca is wide enough to take in part of the neighbours' states, so its weight in the filled states can be too high.", "The remaining notes are on the crystal's structure and ground state.", "The gap of a halide in r²SCAN+rVV10 is typically 25 to 35% too narrow, by our tests."], "structure": {"cell": {"a": 5.281, "c": 7.47}, "sites": [["Ca", "1a", 0, 0, 0], ["As", "2g", 0, 0.5, 0.2522], ["F", "2g", 0, 0.5, 0.0123], ["F", "2g", 0, 0.5, 0.4778], ["F", "8l", 0.2269, 0.2619, 0.2347]], "relaxed_in": "r²SCAN+rVV10", "starting_structure": "a calculated one from the Materials Project"}, "values": {"filled_shells": {"As 4s": {"electrons_per_atom": 0.6, "centre_eV": -8.32, "lower_mark_eV": -8.5, "upper_mark_eV": -8.2}, "As 4p": {"electrons_per_atom": 0.9, "centre_eV": -4.54, "lower_mark_eV": -4.9, "upper_mark_eV": -3.8}, "F 2p": {"electrons_per_atom": 5.5, "centre_eV": -1.8, "lower_mark_eV": -4.7, "upper_mark_eV": -0.3}}, "shares_within_0.3_eV_of_the_valence_band_top_percent": {"F 2p": 100}, "shares_within_0.3_eV_of_the_conduction_band_bottom_percent": {"As 4s": 42, "F 2p": 36, "the rest": 21}, "shares_of_the_highest_filled_state_percent": {"F 2p": 100}, "shares_of_the_lowest_empty_state_percent": {"As 4s": 41, "F 2p": 34, "the rest": 25}}, "ground_state": {"method": "r²SCAN+rVV10", "program": "our DFT code", "energy_above_hull_meV_per_atom": 42, "magnetic_order": "none"}, "notes_on_the_results": {"notes": ["The remaining notes are on the crystal's structure and ground state.", "The crystal lies 42 meV per atom above another structure of this formula, one built by analogy with a form of MnAs₂F₁₂, in space group I-42d."]}, "run_times": {"this_property": ["Our DFT code, r²SCAN+rVV10 single point with density of states, 2 runs (15 atoms, 100 k-points, 968-point k-mesh for the density of states): 18 to 20 s each on 16 vCPUs (AMD EPYC).", "Of these, the runs added for the analysis of the shells (methods run: r²SCAN+rVV10) used 5.3 vCPU-minutes.", "Of these, the runs added for the analysis of the band edges (methods run: r²SCAN+rVV10) used 4.8 vCPU-minutes.", "A calculation may also rest on runs that weren't added for it."]}}